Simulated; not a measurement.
{"formula": "Na2TeBr6", "space_group": "R-3", "property": "spin–orbit splittings at the band edges", "method": {"name": "r²SCAN with spin–orbit coupling", "program": "dft", "known_error": "In our tests on 11 semiconductors with no atom heavier than tellurium, r²SCAN's split-off energies were typically 5% under the measured ones (in Carrier and Wei, arXiv:cond-mat/0403409), while its gaps are usually too narrow, and its spin splittings have had only one test against measurement (Sakano et al., arXiv:1205.3005)."}, "notes": ["The bands, and so the gap, were made self-consistent with spin–orbit coupling, with no atom moved.", "The crystal has an inversion, which with time reversal keeps every level twofold, so no band's spins are split.", "Coordinates of k are in the reciprocal axes of the conventional cell.", "The remaining notes are on the crystal's structure and ground state.", "The gap of a halide in r²SCAN+rVV10 is typically 25 to 35% too narrow, by our tests.", "With spin–orbit coupling a gap in r²SCAN+rVV10 is usually too narrow, so it needn't be nearer the real one than the gap without."], "values": {"r²SCAN_gap_without_the_coupling_eV": 2.78, "r²SCAN_gap_with_the_coupling_eV": 2.49, "valence_top_at": "near k = (0.01, 0, 1.08)", "conduction_bottom_at": "Γ", "valence_spin_splitting_meV": 0, "valence_spin_splitting_coefficient_α_eV_Å": 0, "conduction_spin_splitting_meV": 0, "conduction_spin_splitting_coefficient_α_eV_Å": 0}, "structure": {"cell": {"a": 7.161, "c": 18.58}, "sites": [["Na", "6c", 0, 0, 0.3254], ["Te", "3a", 0, 0, 0], ["Br", "18f", 0.0164, 0.3187, 0.0851]], "relaxed_in": "r²SCAN+rVV10", "starting_structure": "a calculated one, made by putting other elements into a structure from the Materials Project or the Crystallography Open Database and relaxing it with the learned potential PET-OMat"}, "ground_state": {"method": "r²SCAN+rVV10", "program": "dft", "energy_above_hull_meV_per_atom": 0, "magnetic_order": "none"}, "notes_on_the_results": {"notes": ["Without the coupling, the conduction edge at the zone-boundary point k = (0.5, 0, 0.5) has three levels within 558 meV. With it, the second pair of levels there lies 512 meV higher than the first, and the third 819 meV higher. The closest fit to one threefold level has a split-off energy of 527 meV. That doesn't count as a value, since levels so far apart may be unrelated, and fit by chance.", "Without the coupling, the valence edge isn't a threefold level that lies clear of the other bands, so it gets no split-off energy."]}, "run_times": {"this_property": ["r²SCAN single point, 2 runs (9 atoms): 6 s (50 k-points) and 11 s (162 k-points) on 4 vCPUs (Intel Xeon).", "r²SCAN single point with band energies, 2 runs (9 atoms, 50 k-points): 10 s (bands at 30 k-points) and 11 s (bands at 42 k-points) on 4 vCPUs (Intel Xeon).", "r²SCAN+SOC single point with band energies (9 atoms, 50 k-points, with a search for the band edges over many further k-points): 8 s on 16 vCPUs (Intel Xeon).", "Together these used 4.7 vCPU-minutes."]}}